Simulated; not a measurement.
{"formula": "SnO2", "space_group": "P4_2/mnm", "property": "a dopant's or impurity's charge states, levels and formation energy", "of": {"defect": "interstitial Ar"}, "series": ["Guests between the atoms in SnO2 (P4_2/mnm)", "Ar between the atoms in different crystals"], "results": {"r²SCAN": {"method": {"name": "r²SCAN supercell at one k-point, searched from several starting structures in PBEsol, corrected for its size, and set against HSE06's band edges, with the energies of the states that are stable or nearly so from a larger supercell of 144 atoms", "program": "VASP 6.6.1 for the supercells and the alignment of the band edges, and our DFT code for the host's permittivities, gap in HSE06 and competing phases, with our own scripts for the search, the relaxations and the size correction", "known_error": "As it's run here, against 10 measured levels of interstitials (all in Si or Ge), this method was 0.08 eV off on average, or 7% of the gap (18% at worst), where guessing mid-gap is 27% off. Any that it didn't find in the gap (2) count as at its edge. That passed our mark. The tests of the method as it's run here weren't blind: the calculation, and our rules for which values count, were refined after results on those cases had been seen, though nothing was fitted to them. Formation energies were checked only for 8 interstitial 3d metals in Si, and were 0.43 eV (16%) from measured ones on average, and mostly too low.", "formation_energies": "They are VASP's, all lowered by 0.02 eV, which is our DFT code's difference from it on single points at a charge of 0, each with its own elements. That is because VASP's PAW files here are lighter. At a charge of +2 the shifted energy still lies about 0.14 eV above our DFT code's."}, "values": {"host_band_gap_in_HSE06_eV": 2.85, "stable_charges": [2, 0], "further_charges_may_be_stable": true, "transition_levels": [{"charges": "+2/0", "above_valence_band_eV": 1.22, "below_conduction_band_eV": 1.64}], "formation_energy_with_fermi_level_at_valence_band_top_eV": {"+2": 5.16, "+1": 6.39, "0": 7.59}, "formation_energy_with_fermi_level_in_mid_gap_eV": 7.59, "growth_for_these_energies": {"favours_the_defect": "most", "chemical_potentials_from_elements_at_0_K_eV": {"Ar": 0.0}, "in_equilibrium_with": ["elemental Ar"]}}, "bader_charges": {"method": "Bader's partition of r²SCAN's density in our DFT code, on VASP's structures and spins, in units of e. They are usually much smaller than formal charges.", "by_the_cell's_charge": {"+2": {"guest": -0.01, "nearest_neighbours": [{"element": "Sn", "count": 3, "mean_charge": 2.58, "in_the_perfect_crystal": 2.63}, {"element": "O", "count": 7, "mean_charge": -1.2, "in_the_perfect_crystal": -1.31}]}, "0": {"guest": -0.08, "nearest_neighbours": [{"element": "Sn", "count": 4, "mean_charge": 2.57, "in_the_perfect_crystal": 2.63}, {"element": "O", "count": 8, "mean_charge": -1.28, "in_the_perfect_crystal": -1.31}]}}}, "second_code": {"method": "Our DFT code repeated the stable states in r²SCAN as single points on VASP's structures and spins, with its own PAW files and its own energies of the elements. It then searched each for a lower electronic state, with the spin free and the atoms held. The structures, the band edges, any change in a larger supercell and any hydrogen-like estimate are taken from the first calculation, so those aren't checked.", "levels_above_valence_band": {"(+2/0)": {"VASP_eV": 1.22, "dft_eV": 1.28, "difference_as_percent_of_the_gap": 2.4}}, "formation_energy_from_the_elements_in_mid_gap": {"VASP_eV": 7.61, "dft_eV": 7.59, "difference_as_percent": -0.2}, "search_by_charge": {"+2": "It found no state more than 0.05 eV lower.", "0": "It found no state more than 0.05 eV lower."}}}, "HSE06": {"method": {"name": "HSE06 supercell at one k-point, with the atoms relaxed from where r²SCAN left them after a search in PBEsol, and also from where the other hybrid did, and corrected for its size, with r²SCAN's changes of energy in a larger supercell of 144 atoms", "program": "Our DFT code, after the semilocal runs in VASP 6.6.1, with our own scripts for the search, the relaxations and the size correction", "known_error": "As it's run here, against 9 measured levels of interstitials (all in Si or Ge), this method was 0.13 eV off on average, or 12% of the gap (28% at worst), where guessing mid-gap is 26% off. Any that it didn't find in the gap (2) count as at its edge. That missed our pass mark, since it lacked over a fifth of the levels. It gave no value for 1 more. The tests of the method as it's run here weren't blind: the calculation, and our rules for which values count, were refined after results on those cases had been seen, though nothing was fitted to them."}, "values": {"host_band_gap_eV": 2.86, "stable_charges": [2, 0], "transition_levels": [{"charges": "+2/0", "above_valence_band_eV": 1.39, "below_conduction_band_eV": 1.47}], "further_charges_may_be_stable": true}}, "DD-RSH-CAM": {"method": {"name": "DD-RSH-CAM supercell at one k-point, with the atoms relaxed from where r²SCAN left them after a search in PBEsol, and also from where the other hybrid did, and corrected for its size, with r²SCAN's changes of energy in a larger supercell of 144 atoms", "program": "Our DFT code, after the semilocal runs in VASP 6.6.1, with our own scripts for the search, the relaxations and the size correction", "known_error": "As it's run here, against 9 measured levels of interstitials (all in Si or Ge), this method was 0.23 eV off on average, or 20% of the gap (54% at worst), and mostly too high, where guessing mid-gap is 26% off. Any that it didn't find in the gap (2) count as at its edge. That missed our pass mark, since it lacked over a fifth of the levels. It gave no value for 1 more. The tests of the method as it's run here weren't blind: the calculation, and our rules for which values count, were refined after results on those cases had been seen, though nothing was fitted to them."}, "values": {"host_band_gap_eV": 4.14, "stable_charges": [2, 0], "transition_levels": [{"charges": "+2/0", "above_valence_band_eV": 2.54, "below_conduction_band_eV": 1.6}], "further_charges_may_be_stable": true}}}, "agreement": "The functionals r²SCAN, HSE06 and DD-RSH-CAM agree that this defect can turn positive (a donor level), and that it is stable at a charge of +2 and 0. A level counts here however deep it is, and needn't dope the crystal. Further charges may be stable in each. The one level that can be compared is (+2/0): r²SCAN, HSE06 and DD-RSH-CAM put it 43%, 49% and 61% of the way up their gaps, and differ by 18% of the gap. These results aren't independent: the hybrids start from r²SCAN's structures and spins, or from each other's, and try no other charge, and r²SCAN takes HSE06's band edges.", "formation_energy_from_the_elements_in_mid_gap": {"about": "The guest comes from its element at 0 K, and any atom that it replaces returns to its own, so no compound limits their chemical potentials. The Fermi level is in the middle of HSE06's gap, and each method has its own lowest charge there. The elements have r²SCAN's structures and magnetic orders in each method, but for weak moments and moves worth under 0.05 eV, and any change that r²SCAN found in a larger supercell is added in each. Unless it's noted otherwise, the r²SCAN and rev-vdW-DF2 values are VASP's, shifted by our DFT code's difference from it on single points in r²SCAN. The HSE06 value comes from the same code and supercells as its levels, with no dispersion forces. The rev-vdW-DF2 value comes from single points in VASP on r²SCAN's structures and spins, at each charge within 0.5 eV of the lowest in r²SCAN. HSE06's and rev-vdW-DF2's formation energies haven't been checked against measurements.", "r²SCAN": {"program": "VASP, shifted towards our DFT code", "charge": 0, "energy_eV": 7.59}, "HSE06": {"program": "our DFT code", "charge": 0, "energy_eV": 7.86, "by_charge_with_fermi_level_at_valence_band_top_eV": {"+2": 5.08, "0": 7.86}}, "rev-vdW-DF2": {"program": "VASP, shifted towards our DFT code", "charge": 0, "energy_eV": 7.0}, "agreement": {"on_the_sign": "they agree", "spread_eV": 0.86, "spread_as_percent_of_the_mean_size": 11}}, "explaining_quantities": {"about": "These are for the first supercell, and the charges that came out stable, except those whose energy is only an estimate. Each functional relaxes from the last one's structure, and stops once it's predicted to gain under 8 meV more (16 in r²SCAN, after its first step), so distances may be a few hundredths of an Å off its own minimum, or still the last one's. One k-point can split bonds that should be equal, by as much as 6% for a soft centre in a narrow gap, and so a splitting of that size doesn't show a real distortion. A guest's move off its site may be false too. Orbitals are Kohn–Sham ones at the supercell's one k-point, which misses the band edges, and count from that functional's own valence-band top with no correction for the cell's charge, so they aren't transition levels. The nearest atoms needn't all be bonded.", "host_band_edges_on_r²SCAN's_structure_with_the_mean_potentials_aligned": {"r²SCAN": {"valence_band_top_eV": 0.0, "conduction_band_bottom_eV": 1.8}, "HSE06": {"valence_band_top_eV": -0.92, "conduction_band_bottom_eV": 1.93}}, "host_static_permittivity_in_r²SCAN_principal_values": [9.6, 12.0, 12.0], "r²SCAN": {"moments_and_shares": "within VASP's atomic spheres", "by_charge": {"+2": {"nearest_atoms_Å": {"Sn": [2.46, 2.54, 2.67], "O": [2.55, 2.58, 2.58, 2.67, 2.68, 2.71, 2.87, 3.02]}, "largest_move_of_a_host_atom_Å": 1.82, "the_cell's_moment_μB": 0, "highest_filled_orbital": {"eV": -0.16, "percent_on_the_guest": 1}, "lowest_empty_orbital": {"eV": 2.61, "percent_on_the_guest": 1}}, "0": {"nearest_atoms_Å": {"O": [2.37, 2.37, 2.37, 2.37, 2.86, 2.87, 2.87, 2.87], "Sn": [2.66, 2.66, 2.66, 2.66]}, "largest_move_of_a_host_atom_Å": 0.5, "the_cell's_moment_μB": 0, "highest_filled_orbital": {"eV": 0.09, "percent_on_the_guest": 14}, "lowest_empty_orbital": {"eV": 2.73, "percent_on_the_guest": 0}}}}, "HSE06": {"moments_and_shares": "Hirshfeld's and Voronoi's, in our DFT code", "by_charge": {"+2": {"nearest_atoms_Å": {"Sn": [2.47, 2.55, 2.66], "O": [2.55, 2.57, 2.59, 2.67, 2.68, 2.72, 2.87, 3.04]}, "largest_move_of_a_host_atom_Å": 1.84, "the_cell's_moment_μB": 0, "highest_filled_orbital": {"eV": -0.02, "percent_on_the_guest": 1}, "lowest_empty_orbital": {"eV": 3.74, "percent_on_the_guest": 1}}, "0": {"nearest_atoms_Å": {"O": [2.36, 2.36, 2.36, 2.36, 2.87, 2.87, 2.88, 2.88], "Sn": [2.66, 2.66, 2.66, 2.66]}, "largest_move_of_a_host_atom_Å": 0.49, "the_cell's_moment_μB": 0, "highest_filled_orbital": {"eV": 0.15, "percent_on_the_guest": 12}, "lowest_empty_orbital": {"eV": 3.82, "percent_on_the_guest": 0}}}}, "DD-RSH-CAM": {"moments_and_shares": "Hirshfeld's and Voronoi's, in our DFT code", "by_charge": {"+2": {"nearest_atoms_Å": {"Sn": [2.47, 2.55, 2.65], "O": [2.55, 2.57, 2.57, 2.66, 2.7, 2.72, 2.85, 3.06]}, "largest_move_of_a_host_atom_Å": 1.85, "the_cell's_moment_μB": 0, "highest_filled_orbital": {"eV": 0.06, "percent_on_the_guest": 1}, "lowest_empty_orbital": {"eV": 5.09, "percent_on_the_guest": 1}}, "0": {"nearest_atoms_Å": {"O": [2.34, 2.34, 2.34, 2.34, 2.89, 2.89, 2.9, 2.9], "Sn": [2.65, 2.65, 2.65, 2.65]}, "largest_move_of_a_host_atom_Å": 0.46, "the_cell's_moment_μB": 0, "highest_filled_orbital": {"eV": 0.2, "percent_on_the_guest": 13}, "lowest_empty_orbital": {"eV": 5.16, "percent_on_the_guest": 1}}}}}, "structure": {"host": {"relaxed_in": "r²SCAN", "relaxed_by": "our DFT code", "cell": {"a": 4.759, "c": 3.201}, "sites": [["Sn", "2a", 0, 0, 0], ["O", "4f", 0.3059, 0.3059, 0]], "starting_structure": "a measured one from the Crystallography Open Database"}, "defect_in_r²SCAN": {"supercell_vectors_Å": [[9.519, 0.0, 0.0], [0.0, 9.519, 0.0], [0.0, 0.0, 9.603]], "the_16_nearest_atoms_from_the_guest_by_charge_Å": {"+2": [["Sn", -1.0, -2.24, -0.18], ["Sn", 1.87, 0.7, 1.57], ["O", 0.29, 2.08, 1.44], ["O", 1.95, -1.11, -1.28], ["O", -1.84, -1.14, 1.41], ["Sn", 1.65, 0.78, -1.94], ["O", -1.76, -1.06, -1.71], ["O", -2.25, 1.45, -0.14], ["O", 0.15, 2.06, -1.75], ["O", 2.5, 1.4, -0.2], ["O", 0.69, -0.36, 2.92], ["O", 0.2, -2.75, 1.37], ["Sn", -0.82, 2.97, -0.14], ["O", 0.08, -2.86, -1.76], ["O", 0.56, -0.3, -3.37], ["O", 3.06, -0.94, 1.41]], "0": [["O", 1.83, 1.24, 0.85], ["O", -1.26, 1.83, -0.84], ["O", 1.25, -1.84, -0.84], ["O", -1.83, -1.25, 0.85], ["Sn", 0.04, 2.53, 0.81], ["Sn", 2.53, -0.05, -0.8], ["Sn", -2.54, 0.04, -0.8], ["Sn", -0.05, -2.54, 0.81], ["O", 1.42, 0.88, -2.32], ["O", -1.43, -0.89, -2.32], ["O", -0.89, 1.42, 2.33], ["O", 0.89, -1.43, 2.33], ["Sn", -0.04, 2.4, -2.4], ["Sn", 2.4, 0.04, 2.41], ["Sn", 0.04, -2.41, -2.4], ["Sn", -2.41, -0.05, 2.41]]}}}, "notes": {"on all the methods": ["Where this defect is positive, the Ar atom itself probably stays neutral, and the carriers lie mostly on the host's atoms, so those levels aren't Ar's own. It wasn't tested whether the same distortion would hold them without the Ar, and no barrier to it was calculated.", "Charges from +2 to −2 were calculated, in a supercell of 72 atoms whose images lie 9.5 Å apart. There, at one mean-value k-point, away from Γ, VASP relaxed 50 defect structures with PBEsol, and then, with r²SCAN, the best at each charge that the defect held. A relaxation stops, often at its first step in the second functional, once it is predicted to gain under 4 meV more in the first or 8 meV in the second (16 after its first step), and that gain is counted. One that runs out of steps may have up to 50 meV left. The size correction (after Kumagai and Oba) uses a static permittivity of 9.6 to 12.0 by axis. Of the structures in PBEsol, 28 began from random places, at charges of +2, +1 and 0. Where PBEsol left other forms near the best there, the lowest few were relaxed in r²SCAN too. Last, six in PBEsol began from the best structure of a nearby charge. That stage, with its finds carried to nearby charges, lowered the first supercell's own state by 0.61 eV at +2. Since the first supercell's size can decide between close structures, four more of them, at charges of +1 and 0, were relaxed in r²SCAN in a larger one too. No clearly lower state came of that.", "Only its likeliest places and some random ones were calculated, so a lower one may have been missed.", "A guest that takes a host atom's site, and leaves that atom between the others, can count as this defect too, but the search often misses such forms. The values aren't compared with those of the two as separate defects, which may cost less.", "Only the nearest neighbours are listed, so longer bonds may be left out.", "Every value leaves out spin–orbit coupling, which in r²SCAN hardly changes the host's gap.", "The host was relaxed with its symmetry kept. On a coarser k-mesh that both codes took, VASP's gap with the supercell's PAW files differs from our DFT code's in HSE06 by −0.016 eV (−0.5%), and in DD-RSH-CAM by −0.038 eV (−0.9%).", "DD-RSH-CAM's share of exact exchange comes from the electronic permittivity in r²SCAN, and wasn't made self-consistent. Fitted to the screening in the random-phase approximation on r²SCAN's bands, its inverse range is 1.46 Å⁻¹.", "The search can still miss a lower structure. In 91 settled defects of a random sample, twelve further random starting structures at each charge that they held lowered the least energy at some Fermi level by over 0.1 eV in 11, in r²SCAN's first supercell. The median of those falls was 0.4 eV (17% of the gap), and the largest 1.9 eV. Counting unstable charges too, 27 of 424 states fell by over 0.1 eV. This record's values include no such further random structures.", "To scale any error here, 0.1 eV is 3.5% of this crystal's gap in HSE06. The tests and other runs of ours that the methods' notes cite mostly used earlier builds of the programs."], "on r²SCAN": ["Aligned by the mean electrostatic potential, HSE06's valence-band top lies 0.92 eV below r²SCAN's, and its conduction-band bottom 0.13 eV above r²SCAN's, whose gap is 1.80 eV with the supercell's settings. Unless it is said below, a deep level stays put while those edges move, so its depth changes by that edge's shift.", "With r²SCAN, VASP also relaxed the states that are stable or nearly so in a larger supercell, of 144 atoms whose images lie 13.5 Å apart, and corrected them likewise. That changed their energies by +0.01 eV at +2, +0.04 eV at +1 and +0.06 eV at 0. The results include those changes, while the structures and the relaxation that follows a capture are the first cell's. Any other charge takes the change of the nearest one that was repeated. Counting from the valence-band top, the first cell alone gave (+2/0) at 1.19 eV.", "The level (+2/0) takes more than one electron at once, but there the charge +1 lies 0.02 eV higher, so near that a negative U isn't shown.", "At a charge of 0, it has 8 O at 2.37 to 2.87 Å and 4 Sn at 2.66 Å. At a charge of +2, it has 3 Sn at 2.46 to 2.67 Å and 7 O at 2.55 to 2.87 Å, and one O atom has moved 1.8 Å away from it, and two O have formed a bond of 1.52 Å.", "At a charge of +2 the defect can capture an electron from the conduction-band bottom, which frees 1.62 eV. Its luminescence isn't settled, since with the atoms held the charge of +1 didn't stay on the defect, so these numbers are only for information. The atoms then move, by 10.7 amu^½ Å in mass-weighted distance, and give 2.17 eV to phonons, which is more than that, so it gives off no light. Of that relaxation, 0.25 eV is the correction for the cell's size, mostly for the ions' polarisation beyond it. The motion and its forces are only those within the cell. By the forces that set off that motion, the phonons' mean energy is 5 meV, and so the Huang–Rhys factor is 394. The two states' parabolas cross 0.03 eV up, which is the classical barrier to capture without light. Any error in HSE06's gap passes into these energies. This capture is at the level (+2/+1), 1.24 eV above the valence-band top and 1.62 eV below the conduction-band bottom. That isn't among the levels above, since the state at a charge of +1 misses being stable by 0.02 eV where it comes nearest. In that state, with one unpaired electron and 89% of the atoms' spin on two O and one Ar, it has 6 O at 2.19 to 2.51 Å and 2 Sn at 2.63 Å.", "HSE06 often makes so wide a gap too narrow, by a few tenths of an eV or, in the widest, by over 2 eV, so levels may lie further from one edge or both than is given, and one just inside the true gap may be missed. The edges' error also passes into the formation energies of charged states, and of those with a shallow or localised carrier.", "At a charge of +2, some of the holes are in a bond between the host's own O atoms. In r²SCAN the lowest such bond that we found in the perfect crystal, calculated likewise, has its own level (+2/0) 0.38 eV below the valence-band top. To move two of the defect's holes into one far away would cost 3.18 eV at +2.", "The chemical potentials rest on energies at 0 K in r²SCAN, by our DFT code, of the elements, the host and any competing phases, each relaxed within its symmetry and searched for lower magnetic states in small cells. Those phases were picked from lists of known and predicted crystals by earlier calculations and learned potentials' estimates, so one may have been missed. Unmeasured cells that seem to be only the host with a little of the guest weren't counted.", "Between the charges +2 and 0 this Ar's Bader charge changes by only 0.07 e, so the carriers that make that difference probably lie mostly on the host's atoms."], "on HSE06": ["Our DFT code then relaxed the perfect cell and four of the defect's structures in HSE06, on the same lattice. The perfect cell's atoms hardly moved. The valence-band top and the gap of 2.86 eV are HSE06's by our DFT code for the crystal's own cell, whose atoms were relaxed likewise, but on a k-mesh and with its symmetry kept. That widened the gap by 0.01 eV.", "At each structure's end our DFT code searched for a lower electronic state, with the net spin free. The atoms were held in that search, so it can miss a state that is lower only once they have moved. For the states that count it found none more than 0.03 eV lower.", "At a charge of +1 the defect was also relaxed from the structure and spin that it has in DD-RSH-CAM, which gave the state that counts, whose gain on relaxing is from there.", "With r²SCAN, VASP also relaxed the states that are stable or nearly so in a larger supercell, of 144 atoms whose images lie 13.5 Å apart, and corrected them likewise. That changed their energies by +0.01 eV at +2, +0.04 eV at +1 and +0.06 eV at 0. HSE06 wasn't run in that cell, and its energies at those charges are given the same changes. Any other charge takes the change of the nearest one that was repeated.", "As the Fermi level rises through the gap, the defect's charge goes from +2 to 0. (+2/0) lies 1.39 eV above the valence-band top and 1.47 eV below the conduction-band bottom. It takes more than one electron at once (negative U), and there the charge +1 lies 0.27 eV higher. No negative state was found to be stable in the gap.", "Counting from the valence-band top, the study from r²SCAN's energies, in HSE06's gap of 2.85 eV on r²SCAN's structure, has (+2/0) at 1.22 eV.", "At a charge of 0, it has 6 O at 2.36 to 2.87 Å and 4 Sn at 2.66 Å. At a charge of +2, it has 3 Sn at 2.47 to 2.66 Å and 7 O at 2.55 to 2.87 Å, and one O atom has moved 1.8 Å away from it, and two O have formed a bond of 1.47 Å.", "The defect's own relaxation in HSE06 gained 0.08 eV at +2, 0.02 eV at +1 and 0.02 eV at 0.", "The following capture's numbers are only for information, and aren't settled, since one of its two states isn't counted as stable. At a charge of +1 the defect can capture a hole from the valence-band top, which frees 1.66 eV. Its luminescence isn't settled, since in one parabola the forces would account for under half of the relaxation within the cell (as where a bond forms or breaks, or more rarely where one k-point sets the two states' unlike orientations apart in energy), so these numbers are only for information. The atoms then move, by 8.9 amu^½ Å in mass-weighted distance, and give 2.85 eV to phonons, which is more than that, so it gives off no light. Of that relaxation, 0.28 eV is the correction for the cell's size, mostly for the ions' polarisation beyond it. The motion and its forces are only those within the cell. Any error in HSE06's gap passes into these energies. So this capture's relaxation may include a step from one well to another, which one pair of parabolas doesn't describe, and no phonon energy, Huang–Rhys factor, barrier or width is given. This capture is at the level (+2/+1), 1.66 eV above the valence-band top and 1.21 eV below the conduction-band bottom. That isn't among the levels above, since the state at a charge of +1 misses being stable by 0.27 eV where it comes nearest. In that state, with one unpaired electron and 69% of the atoms' spin on one O, it has 6 O at 2.12 to 2.52 Å and 1 Sn at 2.56 Å.", "HSE06 often makes so wide a gap too narrow, by a few tenths of an eV or, in the widest, by over 2 eV, so levels may lie further from one edge or both than is given, and one just inside the true gap may be missed.", "The search didn't go past a charge of +2, at which two O are bonded to each other. Such a state can often take a further hole, so a higher charge may be stable.", "At a charge of +2, some of the holes are in a bond between the host's own O atoms. In HSE06 the lowest such bond that we found in the perfect crystal, calculated likewise, has its own level (+2/0) 0.28 eV below the valence-band top. To move two of the defect's holes into one far away would cost 3.35 eV at +2."], "on DD-RSH-CAM": ["Our DFT code then relaxed the perfect cell and four of the defect's structures in DD-RSH-CAM, on the same lattice. The perfect cell's atoms moved by up to 0.01 Å, which gained 0.02 eV, and the defect's structures were given the same moves beforehand. The valence-band top and the gap of 4.14 eV are DD-RSH-CAM's by our DFT code for the crystal's own cell, whose atoms were relaxed likewise, but on a k-mesh and with its symmetry kept. That widened the gap by 0.02 eV. DD-RSH-CAM's share of exact exchange falls from 100% at short range to 24% at long range, which is the inverse of the crystal's electronic permittivity, and is half way between at 0.3 Å.", "At each structure's end our DFT code searched for a lower electronic state, with the net spin free. The atoms were held in that search, so it can miss a state that is lower only once they have moved. For the states that count it found none more than 0.03 eV lower.", "At a charge of +1 the defect was also relaxed from the structure and spin that it has in HSE06, which gave no clearly lower state that it holds tightly.", "With r²SCAN, VASP also relaxed the states that are stable or nearly so in a larger supercell, of 144 atoms whose images lie 13.5 Å apart, and corrected them likewise. That changed their energies by +0.01 eV at +2, +0.04 eV at +1 and +0.06 eV at 0. DD-RSH-CAM wasn't run in that cell, and its energies at those charges are given the same changes. Any other charge takes the change of the nearest one that was repeated.", "As the Fermi level rises through the gap, the defect's charge goes from +2 to 0. (+2/0) lies 2.54 eV above the valence-band top and 1.60 eV below the conduction-band bottom. It takes more than one electron at once (negative U), and there the charge +1 lies 0.15 eV higher. No negative state was found to be stable in the gap.", "Counting from the valence-band top, the study from r²SCAN's energies, in HSE06's gap of 2.9 eV, has (+2/0) at 1.22 eV. That puts (+2/0) 1.64 eV below HSE06's conduction-band bottom.", "At a charge of 0, it has 4 O at 2.34 Å and 4 Sn at 2.65 Å. At a charge of +2, it has 3 Sn at 2.47 to 2.65 Å and 7 O at 2.55 to 2.85 Å, and one O atom has moved 1.9 Å away from it, and two O have formed a bond of 1.43 Å.", "The defect's own relaxation in DD-RSH-CAM gained 0.19 eV at +2, 0.40 eV at +1 and 0.07 eV at 0.", "The following capture's numbers are only for information, and aren't settled, since one of its two states isn't counted as stable. At a charge of 0 the defect can capture a hole from the valence-band top, which frees 2.39 eV. The atoms then move, by 7.0 amu^½ Å in mass-weighted distance, and give 1.65 eV to phonons, so the emission peaks at 0.75 eV. Of that relaxation, 0.30 eV is the correction for the cell's size, mostly for the ions' polarisation beyond it. The motion and its forces are only those within the cell. By the forces that set off that motion, the phonons' mean energy is 44 meV, and so the Huang–Rhys factor is 38. That makes the band 0.63 eV wide at half its height in the cold, and 0.76 eV at 300 K. The two states' parabolas cross 0.09 eV up, which is the classical barrier to capture without light. Any error in DD-RSH-CAM's gap passes into these energies. This capture is at the level (+1/0), 2.39 eV above the valence-band top and 1.75 eV below the conduction-band bottom. That isn't among the levels above, since the state at a charge of +1 misses being stable by 0.15 eV where it comes nearest. In that state, with one unpaired electron and 76% of the atoms' spin on one O, it has 6 O at 2.12 to 2.51 Å and 1 Sn at 2.55 Å.", "In our tests on oxides of Zn, Cd or main-group metals, DD-RSH-CAM's gap was usually wider than the measured one, in nine of them by 0.7 eV on average. So this gap may be too wide, and levels may lie nearer one edge or both than is given.", "The search didn't go past a charge of +2, at which two O are bonded to each other. Such a state can often take a further hole, so a higher charge may be stable.", "At a charge of +2, some of the holes are in a bond between the host's own O atoms. In DD-RSH-CAM the lowest such bond that we found in the perfect crystal, calculated likewise, has its own level (+2/0) 0.72 eV above the valence-band top. To move two of the defect's holes into one far away would cost 3.64 eV at +2."]}, "run_times": ["HSE06 single point, with a search for lower states, in our DFT code (72 atoms): 282 s on 8 vCPUs (AMD EPYC).", "HSE06 relaxation, with a search for lower states, in our DFT code, 2 runs (72 to 73 atoms): 135 to 293 s each on 8 vCPUs (AMD EPYC).", "HSE06 band edges of the host in our DFT code (6 atoms): 7 s on 16 vCPUs (AMD EPYC).", "HSE06 relaxation of the host's own cell in our DFT code (6 atoms): 16 s on 8 vCPUs (AMD EPYC).", "HSE06 band edges of the host in our DFT code (6 atoms): 15 s on 8 vCPUs (AMD EPYC).", "HSE06 relaxation, with a search for lower states, in our DFT code, 4 runs (73 atoms): 19 to 22 s each on one H200.", "DD-RSH-CAM single point, with a search for lower states, in our DFT code (72 atoms): 334 s on 8 vCPUs (AMD EPYC).", "DD-RSH-CAM relaxation, with a search for lower states, in our DFT code (72 atoms): 217 s on 8 vCPUs (AMD EPYC).", "DD-RSH-CAM band edges of the host in our DFT code (6 atoms): 11 s on 16 vCPUs (AMD EPYC).", "DD-RSH-CAM relaxation of the host's own cell in our DFT code (6 atoms): 16 s on 8 vCPUs (AMD EPYC).", "DD-RSH-CAM band edges of the host in our DFT code (6 atoms): 15 s on 8 vCPUs (AMD EPYC).", "DD-RSH-CAM relaxation, with a search for lower states, in our DFT code, 4 runs (73 atoms): 23 to 46 s each on one H200.", "HSE06 single point, with a search for lower states, in our DFT code (73 atoms): 11 s on one H200.", "DD-RSH-CAM single point, with a search for lower states, in our DFT code (73 atoms): 42 s on one H200.", "HSE06 single point of a reference in our DFT code (1 atoms): 6 s on 8 vCPUs (AMD EPYC).", "r²SCAN single point, with a search for lower states, in our DFT code, 3 runs (72 to 73 atoms): 32 to 89 s each on 8 vCPUs (AMD EPYC, Intel Xeon).", "r²SCAN single point of a reference in our DFT code (1 atoms): 6 s on 8 vCPUs (Intel Xeon)."]}